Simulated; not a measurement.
{"formula": "CaCuF4", "space_group": "I4/mcm", "property": "electronic permittivity and Born charges", "method": {"name": "HSE06 perturbation theory, with the ions held, on the structure from r²SCAN, in its magnetic order", "program": "dft", "known_error": "In our tests of HSE06 on 15 magnetic insulators, beside four in which it gave no value or didn't finish, the electronic permittivity was typically 6% from the measured one, and no crystal's mean error was much over 10%, except in two compounds of Eu, whose values were 20 and 51% too high."}, "notes": ["The indices and the reflectance, at normal incidence, hold well below the gap and above the vibrations, and the polarisability is by Clausius and Mossotti's relation. A single permittivity is a mean over directions, and the single index and the reflectance follow from the mean electronic permittivity. The principal indices are listed lowest first, and the birefringence is their spread.", "Tensors have x along a and y in the plane of a and b, and a Born tensor is that of the atom at its site's listed position, with a row for each direction of the field.", "The structure's stability wasn't tested in HSE06.", "The remaining notes are on the crystal's structure and ground state.", "r²SCAN can choose the wrong magnetic order, or give one to a crystal that really has none."], "caution": "The crystal's structure or ground state is in some doubt; see the notes after the results.", "structure": {"cell": {"a": 5.388, "c": 10.294}, "sites": [["Ca", "4a", 0, 0, 0.25], ["Cu", "4d", 0, 0.5, 0], ["F", "16l", 0.1787, 0.6787, 0.1278]], "relaxed_in": "r²SCAN", "starting_structure": "a measured one from the Crystallography Open Database"}, "values": {"electronic_permittivity": 2.28, "refractive_index": 1.51, "principal_refractive_indices": [1.5, 1.5, 1.524], "birefringence": 0.024, "reflectance_below_the_gap": 0.041, "electronic_polarisability_Å3_per_formula_unit": 5.32, "electronic_permittivity_tensor": [[2.25, 0, 0], [0, 2.25, 0], [0, 0, 2.32]], "born_charges_e": [{"site": "Ca", "mean": 2.42, "tensor": [[2.44, 0, 0], [0, 2.44, 0], [0, 0, 2.38]]}, {"site": "Cu", "mean": 2.01, "tensor": [[1.89, 0.37, 0], [0.37, 1.89, 0], [0, 0, 2.26]]}, {"site": "F", "mean": -1.11, "tensor": [[-1.08, -0.04, -0.23], [-0.04, -1.08, -0.23], [-0.23, -0.23, -1.16]]}]}, "ground_state": {"method": "r²SCAN", "program": "dft", "energy_above_hull_meV_per_atom": 0, "magnetic_order": "antiferromagnetic"}, "notes_on_the_results": {"notes": ["The remaining notes are on the crystal's structure and ground state.", "Without a U, the gap in r²SCAN of a compound with moments on an open d shell can be several times too narrow."]}, "run_times": {"this_property": ["HSE06 single point (24 atoms, 16 k-points, spin-polarised): 1.8 min on 16 vCPUs (AMD EPYC).", "HSE06 DFPT permittivity and Born charges with their ground state (24 atoms, 16 k-points, spin-polarised): 11 min on 16 vCPUs (AMD EPYC).", "Together these used 3.5 vCPU-hours."]}}